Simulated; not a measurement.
{"material": "amorphous SiO₂/largely crystalline HfO₂ with an oxide layer of 50% Rb and 50% Tb", "family": "dipole layers between amorphous silica and largely crystalline hafnia", "design": {"dopant": "Rb", "codopant": "Tb", "share": 50}, "added_cations_1e14_per_cm2": {"Rb": 3.63, "Tb": 3.63}, "method": "Learned potentials made this structure. NEP89 quenched the two films, and PET-MAD relaxed them, and then, with every mass set to 25 u, melted the middle of the stack at 5000 K, held it at 3200 K for 4.5 ps, cooled it to 1400 K in 9 ps and then to 100 K, and relaxed it. r²SCAN in our DFT code at 500 eV (PAW, Γ point, dipole correction) then relaxed it for up to 12 steps, towards 0.12 eV/Å. Atoms tagged 0 stayed where the potentials put them, and those tagged 2 moved as one body. The undoped stacks' and crystalline oxides' values were calculated beforehand in our DFT code, with the same PAW files. A threshold shift is the vacuum step of a blank, which is the same stack with a layer of HfO₂, less this stack's. The learned potential is poor for open 4f shells, so it melted Y in place of Tb, and only the DFT relaxation tells the two apart. There Tb is trivalent, with its 4f electrons held in the core, so their levels are left out of the gap.", "check_against_measurements": "This method missed its check: for six elements, differences between mean shifts were 0.32 V off, where 0.25 was allowed and predicting no change gives 0.44. That supports a large change's direction, and not its size. The other quantities are unchecked. No measured shift was compared for Rb. No measured shift was compared for Tb.", "limits": "There is no silicon channel, gate metal or fixed charge, and the layer was put at the interface by hand. The potentials have no explicit long-range electrostatics. PET-MAD's energies favour large dipoles more than r²SCAN's do, so it probably exaggerates differences between layers. The slab's free faces can set its gap. The melt's height is fixed by an assumed volume for each oxide, which the added thickness mostly repeats.", "note": "This is one small glass. Its step scatters from glass to glass by 0.6 to 1.2 V, depending on the layer, so only the mean of many is a prediction. A state's shares are as our DFT code divides it among the atoms, and another division would give other shares.", "caution": "Some of these results are doubtful; see the notes after them.", "zero_of_the_shifts": "The blank only adds HfO₂ to HfO₂, which should shift nothing, yet its vacuum step lies 0.26 ± 0.05 V from that of the stack with no layer, for an unknown cause. So the zero of these shifts is unsure by about that much, and those from the blank were mostly more negative than the measured ones.", "threshold_shift_of_all_cells_V": {"mean": -1.155, "standard_error": 0.095, "cells": 125, "mean_from_the_stack_with_no_layer": -0.887}, "r2SCAN": {"vacuum_step_hafnia_less_silica_eV": -2.209, "slab_gap_eV": 2.453, "highest_filled_state_shares": {"Si": 0.06, "O": 0.93, "Hf": 0.0, "Tb": 0.0, "Rb": 0.02}, "lowest_empty_state_shares": {"Si": 0.0, "O": 0.41, "Hf": 0.59, "Tb": 0.0, "Rb": 0.0}, "threshold_shift_V": 0.515, "largest_force_left_eV_per_angstrom": 0.611, "dopants": {"Rb": {"effective_coordination_number": 5.98, "oxygen_bond_angstrom": 2.884, "share_of_its_oxygens_on_Si": 0.57, "share_of_its_oxygens_on_Hf": 0.57}, "Tb": {"effective_coordination_number": 4.87, "oxygen_bond_angstrom": 2.258, "share_of_its_oxygens_on_Si": 0.5, "share_of_its_oxygens_on_Hf": 0.67}}, "Si_O_Si_bridges": 40, "oxygens_on_one_Si": 16, "O_O_bonds": 0}, "structure_from_the_learned_potentials": {"cell_angstrom": [10.5, 10.5, 29.0], "elements": "Si O O O O O Si O O O O O Si Si O Si O O O Si O O O Si O Si Si Si O O Si Si O Si Si Si O O O Si Si O Si O O Si O O O O O Si O Si O O O O Si O Si O Si O O O O O O O O O O O O O O O Hf Hf O O O O O Hf Hf Hf Hf O O O O O O O Hf O Hf Hf O Hf O Hf Hf O O O O O Hf O O O O O O Hf O O O Hf O O Hf Hf O Hf O O Hf O Hf Hf O Hf O O O O O O Hf Hf O Tb O Rb O Tb O O Tb O Rb Rb Rb O Tb O", "tags": "1101111100111111100001001000011101100010000010000010101010100010111001111112221212212121112122112122222122211121121221121211111222122122111222111111111111111111", "positions_angstrom": [[10.081, 2.734, 11.441], [2.998, 6.136, 13.046], [5.498, 1.942, 7.664], [4.781, 7.431, 11.425], [9.601, 1.641, 12.596], [3.428, 8.274, 9.41], [2.531, 6.953, 9.216], [1.378, 4.057, 15.527], [8.62, 5.064, 6.564], [3.021, 6.167, 7.87], [6.879, 3.427, 12.518], [7.337, 5.779, 11.443], [4.727, 8.605, 10.311], [8.657, 1.104, 13.846], [2.565, 0.994, 12.236], [9.136, 8.339, 18.491], [9.863, 6.403, 11.337], [2.45, 4.68, 5.661], [6.457, 4.384, 7.893], [3.416, 8.642, 6.125], [3.221, 0.674, 7.304], [8.372, 5.82, 9.071], [1.993, 8.897, 6.921], [6.089, 3.212, 6.842], [7.574, 7.759, 18.349], [8.752, 9.887, 7.186], [2.376, 6.126, 6.356], [6.188, 8.374, 7.676], [5.011, 3.895, 5.838], [3.689, 1.573, 9.757], [3.836, 6.113, 11.702], [6.606, 1.882, 11.993], [9.232, 0.253, 5.887], [8.736, 5.49, 10.644], [2.906, 3.983, 16.043], [0.744, 7.982, 7.448], [3.233, 3.182, 7.657], [9.786, 8.64, 7.359], [1.018, 7.511, 8.976], [7.53, 5.58, 7.68], [8.826, 3.444, 6.466], [0.48, 1.343, 7.504], [0.002, 1.269, 5.945], [3.533, 9.895, 5.095], [2.641, 6.032, 10.534], [3.462, 3.5, 6.058], [7.404, 2.807, 5.994], [4.726, 8.61, 7.058], [8.807, 0.345, 8.506], [3.287, 2.171, 5.151], [5.965, 5.614, 13.641], [3.953, 1.818, 8.206], [4.981, 1.828, 12.061], [2.821, 0.724, 5.698], [4.531, 9.995, 11.052], [9.991, 2.781, 5.538], [7.122, 1.034, 13.344], [9.069, 2.975, 8.007], [6.261, 4.869, 12.242], [6.768, 6.92, 7.258], [9.789, 1.638, 8.565], [0.836, 6.633, 6.518], [3.855, 0.973, 11.293], [7.237, 9.408, 7.012], [7.343, 1.409, 10.712], [10.37, 1.835, 10.077], [9.13, 3.922, 10.886], [3.229, 7.18, 5.444], [1.272, 0.677, 5.184], [9.861, 9.014, 17.209], [0.788, 3.457, 12.292], [6.036, 8.568, 9.301], [3.232, 5.359, 20.174], [8.527, 2.018, 20.376], [9.001, 9.474, 19.713], [10.129, 5.347, 23.856], [2.072, 5.352, 23.895], [7.64, 3.604, 22.087], [0.56, 0.145, 19.689], [0.924, 0.097, 23.476], [1.005, 0.77, 15.524], [10.166, 3.596, 21.899], [2.073, 8.846, 23.895], [9.686, 4.464, 17.53], [4.873, 5.358, 23.837], [7.681, 0.661, 19.079], [3.504, 8.851, 22.361], [9.678, 3.463, 19.267], [2.309, 3.48, 19.74], [7.51, 0.03, 17.161], [4.875, 1.858, 23.839], [2.167, 6.665, 18.085], [10.166, 7.098, 21.899], [4.915, 7.103, 21.878], [9.718, 1.111, 18.266], [4.717, 10.391, 17.575], [8.757, 5.354, 22.383], [2.327, 0.159, 18.882], [8.756, 1.854, 22.383], [0.924, 7.099, 23.478], [7.642, 7.106, 22.088], [6.165, 0.106, 23.471], [4.874, 8.856, 23.835], [4.043, 5.66, 18.174], [0.925, 3.598, 23.478], [2.386, 0.098, 22.077], [4.914, 3.602, 21.882], [3.986, 8.756, 20.295], [7.569, 3.226, 18.416], [4.93, 7.504, 18.16], [6.166, 3.605, 23.47], [5.848, 5.468, 19.628], [7.476, 6.363, 15.909], [7.314, 5.356, 23.9], [5.967, 1.663, 19.662], [2.388, 3.602, 22.08], [10.129, 8.854, 23.855], [6.099, 9.073, 17.194], [3.495, 5.546, 16.049], [2.075, 1.848, 23.895], [6.291, 9.572, 19.52], [6.166, 7.106, 23.467], [5.424, 8.223, 15.556], [8.43, 4.866, 20.201], [5.594, 6.232, 15.426], [6.659, 3.584, 20.133], [9.976, 6.974, 18.766], [3.505, 1.851, 22.363], [7.316, 1.858, 23.905], [7.638, 0.108, 22.089], [5.706, 7.676, 19.979], [7.313, 8.857, 23.901], [3.504, 5.353, 22.363], [4.278, 0.202, 19.51], [2.385, 7.101, 22.076], [8.756, 8.857, 22.381], [1.049, 8.745, 20.15], [5.626, 4.969, 17.079], [0.725, 4.785, 19.763], [4.913, 0.104, 21.882], [10.133, 1.848, 23.851], [10.164, 0.094, 21.896], [1.237, 6.841, 19.84], [9.748, 0.406, 16.237], [4.827, 4.848, 11.468], [0.887, 5.676, 12.783], [2.963, 3.794, 17.79], [8.822, 9.665, 10.939], [3.524, 1.989, 20.315], [7.709, 5.461, 17.81], [0.158, 6.493, 14.574], [0.796, 2.218, 19.911], [1.781, 2.076, 13.961], [9.131, 10.139, 14.368], [8.301, 7.627, 13.677], [6.123, 2.264, 15.855], [2.547, 9.096, 16.286], [3.567, 2.836, 15.173], [0.526, 5.85, 16.508], [8.866, 1.964, 15.21]]}, "structure_after_r2SCAN": {"cell_angstrom": [10.5, 10.5, 29.0], "elements": "Si O O O O O Si O O O O O Si Si O Si O O O Si O O O Si O Si Si Si O O Si Si O Si Si Si O O O Si Si O Si O O Si O O O O O Si O Si O O O O Si O Si O Si O O O O O O O O O O O O O O O Hf Hf O O O O O Hf Hf Hf Hf O O O O O O O Hf O Hf Hf O Hf O Hf Hf O O O O O Hf O O O O O O Hf O O O Hf O O Hf Hf O Hf O O Hf O Hf Hf O Hf O O O O O O Hf Hf O Tb O Rb O Tb O O Tb O Rb Rb Rb O Tb O", "tags": "1101111100111111100001001000011101100010000010000010101010100010111001111112221212212121112122112122222122211121121221121211111222122122111222111111111111111111", "positions_angstrom": [[10.067, 2.735, 11.335], [3.369, 6.097, 13.097], [5.498, 1.942, 7.664], [4.888, 7.46, 11.401], [9.521, 1.671, 12.476], [3.445, 8.269, 9.42], [2.541, 6.958, 9.217], [1.036, 3.842, 15.205], [8.62, 5.064, 6.564], [3.021, 6.167, 7.87], [6.922, 3.315, 12.236], [7.444, 5.76, 11.363], [4.75, 8.633, 10.286], [8.481, 0.982, 13.567], [2.451, 0.82, 12.113], [8.9, 8.064, 18.192], [10.012, 6.261, 11.288], [2.45, 4.68, 5.661], [6.457, 4.384, 7.893], [3.416, 8.642, 6.125], [3.221, 0.674, 7.304], [8.433, 5.864, 9.022], [1.993, 8.897, 6.921], [6.089, 3.212, 6.842], [7.371, 7.438, 18.179], [8.752, 9.887, 7.186], [2.376, 6.126, 6.356], [6.188, 8.374, 7.676], [5.011, 3.895, 5.838], [3.606, 1.561, 9.734], [3.999, 6.114, 11.615], [6.44, 1.82, 11.724], [9.232, 0.253, 5.887], [8.834, 5.461, 10.555], [2.568, 3.797, 15.712], [0.744, 7.982, 7.448], [3.233, 3.182, 7.657], [9.786, 8.64, 7.359], [1.033, 7.506, 8.979], [7.53, 5.58, 7.68], [8.826, 3.444, 6.466], [0.48, 1.343, 7.504], [0.002, 1.269, 5.945], [3.533, 9.895, 5.095], [2.67, 6.103, 10.61], [3.462, 3.5, 6.058], [7.404, 2.807, 5.994], [4.726, 8.61, 7.058], [8.807, 0.345, 8.506], [3.287, 2.171, 5.151], [6.076, 5.429, 13.492], [3.953, 1.818, 8.206], [4.831, 1.896, 12.002], [2.821, 0.724, 5.698], [4.568, 10.014, 11.027], [9.991, 2.781, 5.538], [6.984, 0.891, 12.996], [9.069, 2.975, 8.007], [6.357, 4.782, 12.049], [6.768, 6.92, 7.258], [9.789, 1.638, 8.565], [0.836, 6.633, 6.518], [3.774, 0.94, 11.242], [7.237, 9.408, 7.012], [7.021, 1.312, 10.387], [10.413, 1.796, 10.044], [9.112, 3.867, 10.718], [3.229, 7.18, 5.444], [1.272, 0.677, 5.184], [9.517, 8.674, 16.814], [0.778, 3.444, 12.161], [6.06, 8.564, 9.296], [2.973, 5.147, 19.764], [8.201, 1.864, 19.875], [8.782, 9.226, 19.372], [9.907, 5.16, 23.382], [1.85, 5.166, 23.421], [7.418, 3.418, 21.613], [0.32, -0.031, 19.265], [0.702, -0.09, 23.002], [0.727, 0.524, 15.311], [9.944, 3.409, 21.425], [1.851, 8.659, 23.421], [9.28, 4.433, 17.018], [4.651, 5.172, 23.363], [7.393, 0.363, 18.624], [3.282, 8.664, 21.887], [9.354, 3.365, 18.731], [2.009, 3.265, 19.332], [7.227, -0.324, 16.727], [4.653, 1.671, 23.365], [2.014, 6.59, 17.792], [9.944, 6.912, 21.425], [4.692, 6.916, 21.405], [9.416, 0.794, 17.858], [4.487, 10.08, 17.138], [8.535, 5.167, 21.909], [2.052, -0.021, 18.418], [8.534, 1.668, 21.909], [0.702, 6.912, 23.004], [7.42, 6.919, 21.614], [5.943, -0.08, 22.997], [4.651, 8.669, 23.361], [3.788, 5.478, 17.784], [0.703, 3.411, 23.004], [2.164, -0.088, 21.603], [4.692, 3.415, 21.408], [3.745, 8.56, 19.829], [7.272, 3.12, 17.895], [4.729, 7.294, 17.726], [5.944, 3.418, 22.996], [5.566, 5.198, 19.078], [6.659, 6.898, 15.721], [7.091, 5.169, 23.426], [5.702, 1.449, 19.096], [2.166, 3.415, 21.606], [9.907, 8.668, 23.381], [5.812, 8.658, 16.535], [2.976, 5.426, 15.712], [1.853, 1.661, 23.421], [6.08, 9.365, 19.185], [5.944, 6.919, 22.994], [4.632, 8.149, 15.014], [8.169, 4.688, 19.736], [4.865, 6.176, 14.836], [6.41, 3.327, 19.637], [9.843, 6.789, 18.455], [3.283, 1.664, 21.889], [7.094, 1.671, 23.431], [7.416, -0.079, 21.615], [5.507, 7.501, 19.538], [7.091, 8.671, 23.427], [3.282, 5.167, 21.889], [4.025, -0.022, 18.995], [2.163, 6.914, 21.602], [8.534, 8.67, 21.908], [0.867, 8.591, 19.818], [5.218, 4.847, 16.424], [0.472, 4.61, 19.17], [4.691, -0.082, 21.408], [9.911, 1.661, 23.378], [9.942, -0.092, 21.422], [1.068, 6.697, 19.534], [9.452, 0.081, 15.902], [4.942, 4.861, 11.232], [1.07, 5.621, 12.721], [2.702, 3.606, 17.404], [8.466, 9.547, 10.847], [3.265, 1.79, 19.845], [7.244, 5.332, 17.25], [0.23, 6.541, 14.399], [0.474, 2.044, 19.431], [1.477, 1.851, 13.764], [8.953, 9.973, 13.935], [8.267, 7.381, 13.57], [5.792, 2.004, 15.482], [2.214, 8.899, 15.948], [3.282, 2.713, 14.813], [0.389, 5.73, 16.33], [8.584, 1.72, 14.999]]}, "notes_on_the_results": {"known_limit": "Where our DFT code holds a lanthanide's 4f shell in the core, it uses pslibrary's PAW files with an added f projector. That projector was set by agreement with VASP, so a repeat in VASP isn't wholly independent. "}, "run_times": ["melt and quench of 2 cells with the learned potential PET-MAD, 64 runs (160 atoms): 2,003 to 4,885 s each on 4 vCPUs (AMD EPYC, Intel Xeon).", "r²SCAN relaxation in our DFT code, 125 runs (160 atoms): 117 to 984 s each on 16 vCPUs (AMD EPYC, Intel Xeon).", "HSE06 single point in our DFT code, 4 runs (160 atoms): 508 to 634 s each on 16 vCPUs (AMD EPYC)."]}